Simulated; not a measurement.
{"material": "amorphous SiO₂/largely crystalline HfO₂ with an oxide layer of 50% Lu and 50% Pm", "family": "dipole layers between amorphous silica and largely crystalline hafnia", "design": {"dopant": "Lu", "codopant": "Pm", "share": 50}, "added_cations_1e14_per_cm2": {"Lu": 3.63, "Pm": 3.63}, "method": "Learned potentials made this structure. NEP89 quenched the two films, and PET-MAD relaxed them, and then, with every mass set to 25 u, melted the middle of the stack at 5000 K, held it at 3200 K for 4.5 ps, cooled it to 1400 K in 9 ps and then to 100 K, and relaxed it. r²SCAN in our DFT code at 500 eV (PAW, Γ point, dipole correction) then relaxed it for up to 12 steps, towards 0.12 eV/Å. Atoms tagged 0 stayed where the potentials put them, and those tagged 2 moved as one body. The undoped stacks' and crystalline oxides' values were calculated beforehand in our DFT code, with the same PAW files. A threshold shift is the vacuum step of a blank, which is the same stack with a layer of HfO₂, less this stack's. The learned potential is poor for open 4f shells, so it melted La in place of Pm, and only the DFT relaxation tells the two apart. There Pm is trivalent, with its 4f electrons held in the core, so their levels are left out of the gap.", "check_against_measurements": "This method missed its check: for six elements, differences between mean shifts were 0.32 V off, where 0.25 was allowed and predicting no change gives 0.44. That supports a large change's direction, and not its size. The other quantities are unchecked. No measured shift was compared for Lu. No measured shift was compared for Pm.", "limits": "There is no silicon channel, gate metal or fixed charge, and the layer was put at the interface by hand. The potentials have no explicit long-range electrostatics. PET-MAD's energies favour large dipoles more than r²SCAN's do, so it probably exaggerates differences between layers. The slab's free faces can set its gap. The melt's height is fixed by an assumed volume for each oxide, which the added thickness mostly repeats.", "note": "This is one small glass. Its step scatters from glass to glass by 0.6 to 1.2 V, depending on the layer, so only the mean of many is a prediction. A state's shares are as our DFT code divides it among the atoms, and another division would give other shares.", "caution": "Some of these results are doubtful; see the notes after them.", "zero_of_the_shifts": "The blank only adds HfO₂ to HfO₂, which should shift nothing, yet its vacuum step lies 0.26 ± 0.05 V from that of the stack with no layer, for an unknown cause. So the zero of these shifts is unsure by about that much, and those from the blank were mostly more negative than the measured ones.", "threshold_shift_of_all_cells_V": {"mean": -0.48, "standard_error": 0.073, "cells": 127, "mean_from_the_stack_with_no_layer": -0.215}, "r2SCAN": {"vacuum_step_hafnia_less_silica_eV": -0.936, "slab_gap_eV": 3.63, "highest_filled_state_shares": {"Si": 0.0, "O": 0.91, "Hf": 0.01, "Pm": 0.02, "Lu": 0.05}, "lowest_empty_state_shares": {"Si": 0.0, "O": 0.41, "Hf": 0.59, "Pm": 0.0, "Lu": 0.0}, "threshold_shift_V": -0.482, "largest_force_left_eV_per_angstrom": 0.066, "dopants": {"Lu": {"effective_coordination_number": 5.83, "oxygen_bond_angstrom": 2.247, "share_of_its_oxygens_on_Si": 0.33, "share_of_its_oxygens_on_Hf": 0.52}, "Pm": {"effective_coordination_number": 5.29, "oxygen_bond_angstrom": 2.392, "share_of_its_oxygens_on_Si": 0.62, "share_of_its_oxygens_on_Hf": 0.29}}, "Si_O_Si_bridges": 42, "oxygens_on_one_Si": 12, "O_O_bonds": 0}, "structure_from_the_learned_potentials": {"cell_angstrom": [10.5, 10.5, 29.0], "elements": "Si O O Si Si Si Si O O Si Si O Si O O O O O O Si O O Si O O O O Si O Si O Si O O O O O O Si O O O Si O Si O Si Si O Si O Si Si O O Si O O O O O O O Si O Si O O O O O O O O O Hf Hf Hf O O O Hf O Hf O Hf O Hf Hf Hf O O O Hf O O Hf Hf O O Hf Hf O O O Hf O O Hf O O Hf O O O O O Hf Hf O O Hf O O Hf O O Hf Hf O O O O O O O O O O O Hf O O O O Pm O Lu Pm Pm O O Pm O O O O Lu Lu O O O Lu O", "tags": "00011000001101010111011001100101111101110100111110001101111001001010101012121222221222212211211211212121112211121121212211221222211121121121112211111111111111111111", "positions_angstrom": [[0.76, 0.581, 5.927], [4.452, 4.374, 8.093], [8.65, 3.185, 6.816], [1.269, 3.529, 14.64], [9.703, 3.235, 10.182], [4.683, 7.5, 6.626], [5.706, 1.906, 6.02], [0.191, 9.733, 6.634], [2.17, 0.05, 5.274], [8.631, 1.666, 6.227], [6.5, 7.009, 10.669], [4.981, 6.664, 10.183], [9.533, 9.768, 7.776], [0.872, 4.91, 17.774], [4.379, 6.017, 6.014], [0.204, 3.904, 11.264], [1.183, 1.844, 6.852], [1.79, 0.23, 10.75], [8.249, 2.892, 10.795], [7.163, 2.223, 11.782], [5.341, 3.475, 5.755], [5.743, 10.093, 9.23], [7.396, 6.03, 13.508], [3.704, 10.429, 7.53], [3.813, 7.754, 7.982], [4.387, 10.074, 11.441], [1.764, 8.534, 12.978], [9.352, 4.511, 7.42], [2.787, 3.875, 6.116], [1.562, 4.612, 11.695], [4.206, 8.718, 5.636], [7.472, 3.124, 14.46], [10.216, 9.834, 9.248], [8.012, 4.536, 13.825], [7.833, 2.018, 13.282], [6.876, 0.612, 11.436], [7.197, 1.58, 5.477], [6.606, 8.568, 11.19], [3.164, 4.377, 9.193], [7.137, 6.136, 11.86], [8.646, 0.603, 7.469], [2.968, 4.158, 10.86], [1.56, 3.396, 7.064], [2.054, 3.38, 8.609], [3.594, 7.147, 9.457], [1.902, 4.096, 13.197], [2.466, 7.41, 12.061], [3.29, 0.771, 11.147], [2.817, 8.008, 10.567], [7.62, 7.162, 7.775], [9.89, 1.242, 5.234], [4.726, 0.668, 8.56], [5.877, 9.967, 10.839], [3.077, 1.46, 12.581], [8.622, 8.436, 7.772], [0.162, 0.368, 10.418], [7.345, 6.813, 9.32], [3.936, 1.444, 9.77], [2.614, 3.691, 15.567], [9.582, 4.357, 9.016], [0.354, 4.46, 6.785], [9.987, 0.133, 11.855], [4.675, 0.869, 5.3], [4.265, 4.461, 6.469], [10.379, 1.836, 9.753], [3.661, 10.243, 5.904], [2.631, 5.891, 9.12], [8.454, 5.859, 7.191], [1.328, 6.212, 11.797], [5.608, 1.663, 7.636], [5.825, 3.066, 11.854], [6.298, 7.531, 6.888], [9.081, 3.698, 18.904], [6.625, 1.572, 23.764], [2.637, 6.906, 18.392], [5.187, 1.571, 22.238], [4.358, 2.225, 18.642], [10.442, 5.067, 22.234], [6.299, 10.32, 21.951], [9.07, 5.065, 23.702], [3.773, 6.827, 21.759], [10.437, 1.571, 22.235], [8.328, 2.732, 15.84], [5.184, 8.572, 22.244], [3.771, 10.324, 21.756], [7.772, 10.32, 23.336], [9.031, 3.311, 21.751], [0.491, 6.78, 18.976], [7.775, 6.819, 23.336], [7.776, 3.316, 23.334], [8.776, 10.332, 17.25], [4.573, 8.74, 16.549], [3.814, 8.576, 23.716], [9.533, 4.178, 16.832], [0.474, 5.076, 20.177], [9.025, 6.821, 21.752], [1.836, 0.003, 19.79], [7.406, 3.101, 19.911], [1.373, 8.572, 23.763], [8.025, 8.784, 19.256], [2.522, 6.821, 23.341], [6.046, 5.089, 17.634], [6.308, 3.319, 21.943], [6.58, 3.133, 18.008], [7.895, 1.255, 19.199], [0.594, 3.233, 19.24], [1.059, 3.319, 21.943], [6.631, 5.067, 23.764], [7.277, 1.279, 17.077], [5.229, 1.045, 17.311], [6.305, 7.056, 18.141], [2.524, 3.319, 23.337], [4.096, 4.128, 18.124], [0.329, 8.665, 20.075], [1.051, 6.821, 21.95], [3.404, 9.799, 18.952], [1.049, 10.322, 21.95], [7.194, 7.098, 20.02], [2.52, 10.322, 23.34], [9.066, 8.571, 23.706], [7.886, 5.414, 16.735], [4.292, 8.146, 18.381], [3.815, 1.572, 23.712], [3.78, 3.318, 21.755], [2.761, 5.338, 16.856], [6.3, 6.822, 21.952], [1.378, 5.068, 23.763], [10.436, 8.572, 22.236], [5.191, 5.068, 22.239], [6.967, 0.378, 15.371], [8.957, 6.526, 18.974], [5.451, 8.252, 20.136], [9.022, 10.322, 21.749], [2.414, 6.632, 15.404], [2.416, 1.949, 19.251], [6.626, 8.57, 23.766], [0.029, 1.429, 20.156], [2.2, 10.486, 15.262], [1.373, 1.574, 23.765], [5.52, 1.948, 20.151], [9.285, 10.301, 19.25], [0.67, 10.33, 18.24], [3.819, 5.07, 23.708], [9.065, 1.566, 23.709], [5.917, 5.979, 14.125], [4.51, 0.255, 15.13], [3.679, 6.651, 12.8], [8.329, 7.661, 17.294], [7.867, 9.766, 13.604], [4.461, 4.173, 13.278], [4.679, 5.908, 16.447], [5.552, 9.107, 13.941], [0.376, 7.4, 14.696], [8.368, 7.226, 14.046], [0.136, 4.609, 15.159], [5.905, 3.108, 14.826], [6.503, 5.059, 19.839], [4.477, 7.426, 14.76], [0.37, 0.556, 16.236], [0.653, 2.059, 14.467], [0.154, 2.49, 17.358], [10.418, 7.451, 17.062], [1.211, 0.19, 13.309], [10.094, 9.703, 14.622]]}, "structure_after_r2SCAN": {"cell_angstrom": [10.5, 10.5, 29.0], "elements": "Si O O Si Si Si Si O O Si Si O Si O O O O O O Si O O Si O O O O Si O Si O Si O O O O O O Si O O O Si O Si O Si Si O Si O Si Si O O Si O O O O O O O Si O Si O O O O O O O O O Hf Hf Hf O O O Hf O Hf O Hf O Hf Hf Hf O O O Hf O O Hf Hf O O Hf Hf O O O Hf O O Hf O O Hf O O O O O Hf Hf O O Hf O O Hf O O Hf Hf O O O O O O O O O O O Hf O O O O Pm O Lu Pm Pm O O Pm O O O O Lu Lu O O O Lu O", "tags": "00011000001101010111011001100101111101110100111110001101111001001010101012121222221222212211211211212121112211121121212211221222211121121121112211111111111111111111", "positions_angstrom": [[0.76, 0.581, 5.927], [4.452, 4.374, 8.093], [8.65, 3.185, 6.816], [1.3, 3.608, 14.559], [9.691, 3.228, 10.169], [4.683, 7.5, 6.626], [5.706, 1.906, 6.02], [0.191, 9.733, 6.634], [2.17, 0.05, 5.274], [8.631, 1.666, 6.227], [6.51, 7.045, 10.652], [4.981, 6.704, 10.189], [9.533, 9.768, 7.776], [0.87, 5.074, 17.601], [4.379, 6.017, 6.014], [0.221, 3.848, 11.259], [1.183, 1.844, 6.852], [1.759, 0.294, 10.776], [8.219, 2.889, 10.732], [7.122, 2.272, 11.738], [5.341, 3.475, 5.755], [5.756, 10.107, 9.225], [7.411, 6.116, 13.45], [3.704, 10.429, 7.53], [3.813, 7.754, 7.982], [4.343, 10.044, 11.375], [1.714, 8.524, 12.917], [9.352, 4.511, 7.42], [2.787, 3.875, 6.116], [1.575, 4.599, 11.647], [4.206, 8.718, 5.636], [7.47, 3.228, 14.374], [10.234, 9.824, 9.237], [8.046, 4.635, 13.769], [7.826, 2.105, 13.219], [6.823, 0.644, 11.46], [7.197, 1.58, 5.477], [6.63, 8.601, 11.175], [3.17, 4.378, 9.178], [7.218, 6.184, 11.802], [8.646, 0.603, 7.469], [2.996, 4.164, 10.834], [1.56, 3.396, 7.064], [2.054, 3.38, 8.609], [3.587, 7.15, 9.45], [1.999, 4.108, 13.129], [2.404, 7.391, 11.998], [3.294, 0.789, 11.131], [2.762, 8.015, 10.521], [7.62, 7.162, 7.775], [9.89, 1.242, 5.234], [4.726, 0.668, 8.56], [5.858, 9.98, 10.839], [3.142, 1.475, 12.569], [8.622, 8.436, 7.772], [0.133, 0.386, 10.394], [7.339, 6.82, 9.306], [3.931, 1.457, 9.753], [2.63, 3.788, 15.5], [9.582, 4.357, 9.016], [0.354, 4.46, 6.785], [9.929, 0.156, 11.815], [4.675, 0.869, 5.3], [4.265, 4.461, 6.469], [10.349, 1.834, 9.697], [3.661, 10.243, 5.904], [2.636, 5.889, 9.097], [8.454, 5.859, 7.191], [1.278, 6.191, 11.726], [5.608, 1.663, 7.636], [5.798, 3.139, 11.795], [6.298, 7.531, 6.888], [9.114, 3.847, 18.725], [6.682, 1.728, 23.586], [2.653, 7.033, 18.254], [5.244, 1.727, 22.06], [4.395, 2.397, 18.471], [10.499, 5.223, 22.056], [6.356, 10.476, 21.773], [9.127, 5.222, 23.524], [3.83, 6.983, 21.58], [10.494, 1.727, 22.057], [8.329, 2.841, 15.744], [5.241, 8.729, 22.066], [3.828, 10.48, 21.577], [7.829, 10.476, 23.158], [9.088, 3.467, 21.572], [0.503, 6.92, 18.807], [7.832, 6.975, 23.158], [7.832, 3.472, 23.156], [8.778, 10.404, 17.108], [4.541, 8.861, 16.397], [3.87, 8.732, 23.538], [9.546, 4.342, 16.683], [0.518, 5.22, 20.001], [9.082, 6.977, 21.573], [1.879, 0.148, 19.628], [7.441, 3.254, 19.729], [1.43, 8.728, 23.585], [8.062, 8.937, 19.126], [2.579, 6.977, 23.162], [6.085, 5.239, 17.445], [6.365, 3.476, 21.764], [6.576, 3.259, 17.845], [7.94, 1.409, 19.024], [0.634, 3.371, 19.052], [1.115, 3.475, 21.765], [6.688, 5.223, 23.586], [7.274, 1.385, 16.932], [5.223, 1.174, 17.141], [6.345, 7.217, 17.952], [2.581, 3.475, 23.159], [4.131, 4.303, 17.992], [0.354, 8.82, 19.908], [1.108, 6.977, 21.772], [3.425, 9.894, 18.814], [1.106, 10.478, 21.771], [7.246, 7.233, 19.838], [2.577, 10.478, 23.162], [9.122, 8.727, 23.528], [7.9, 5.557, 16.553], [4.31, 8.253, 18.236], [3.872, 1.728, 23.534], [3.837, 3.474, 21.576], [2.779, 5.477, 16.736], [6.357, 6.978, 21.774], [1.435, 5.224, 23.585], [10.493, 8.728, 22.058], [5.248, 5.224, 22.061], [6.984, 0.462, 15.24], [8.989, 6.69, 18.785], [5.493, 8.39, 19.965], [9.078, 10.478, 21.571], [2.385, 6.753, 15.284], [2.466, 2.088, 19.082], [6.682, 8.726, 23.588], [0.07, 1.583, 19.987], [2.211, 10.54, 15.153], [1.43, 1.73, 23.586], [5.552, 2.093, 19.978], [9.318, 10.45, 19.111], [0.701, 10.486, 18.089], [3.876, 5.226, 23.53], [9.122, 1.722, 23.531], [5.896, 6.032, 13.974], [4.538, 0.252, 15.088], [3.634, 6.634, 12.712], [8.347, 7.91, 17.105], [7.879, 9.85, 13.521], [4.468, 4.241, 13.204], [4.691, 6.061, 16.293], [5.581, 9.174, 13.836], [0.354, 7.507, 14.607], [8.346, 7.346, 14.006], [0.158, 4.714, 14.989], [5.899, 3.238, 14.728], [6.559, 5.206, 19.646], [4.461, 7.501, 14.607], [0.363, 0.657, 16.105], [0.678, 2.139, 14.362], [0.2, 2.639, 17.184], [10.42, 7.582, 16.87], [1.224, 0.226, 13.23], [10.06, 9.75, 14.519]]}, "notes_on_the_results": {"known_limit": "Where our DFT code holds a lanthanide's 4f shell in the core, it uses pslibrary's PAW files with an added f projector. That projector was set by agreement with VASP, so a repeat in VASP isn't wholly independent. "}, "run_times": ["melt and quench of 2 cells with the learned potential PET-MAD, 64 runs (164 atoms): 2,799 to 5,466 s each on 4 vCPUs (AMD EPYC, Intel Xeon).", "r²SCAN relaxation in our DFT code, 128 runs (164 atoms): 192 to 1,588 s each on 16 vCPUs (AMD EPYC, Intel Xeon).", "HSE06 single point in our DFT code, 4 runs (164 atoms): 889 to 1,066 s each on 16 vCPUs (Intel Xeon)."]}